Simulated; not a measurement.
{"formula": "CdGa4As4Se", "space_group": "R3m", "property": "surface energy and band edges", "of": {"face": "(1 0 -1 1)", "terminations": ["half a plane of Ga, with Se at 0.54 Å beneath it as cut", "half a plane of Ga, with As at 0.17 Å and Cd at 0.71 Å beneath it as cut"]}, "method": {"name": "r²SCAN on a slab", "program": "dft"}, "notes": ["The cut leaves half of one plane on each side, and a face that ends in a whole plane can have very different values.", "The cut breaks 7.3 Ga–As (2.46 to 2.47 Å) and 2.9 Cd–Se (2.64 Å) bonds per nm², for the two new faces together.", "The slab's two sides differ, so its energy and stress are their means, and any pair of numbers is in the order of the terminations.", "The slab is bare and stoichiometric. A learned potential (PET-OMat) chose its cut."], "caution": "Some of these results are doubtful; see the notes after them.", "structure": {"cell": {"a": 4.042, "c": 50.452}, "sites": [["Cd", "3a", 0, 0, 0], ["Ga", "3a", 0, 0, 0.1964], ["Ga", "3a", 0, 0, 0.4004], ["Ga", "3a", 0, 0, 0.5941], ["Ga", "3a", 0, 0, 0.7984], ["As", "3a", 0, 0, 0.0513], ["As", "3a", 0, 0, 0.2453], ["As", "3a", 0, 0, 0.4493], ["As", "3a", 0, 0, 0.8473], ["Se", "3a", 0, 0, 0.6422]], "relaxed_in": "r²SCAN", "starting_structure": "a calculated one from the Materials Project", "slab": {"atoms": 100, "thickness_A": 17.5, "surface_cell": {"a": 8.08, "b": 16.98, "gamma": 96.8}}}, "values": {"mean_surface_energy_J_per_m2": null, "ionisation_energy_eV": null, "electron_affinity_eV": null}, "ground_state": {"method": "r²SCAN", "program": "dft", "energy_above_hull_meV_per_atom": 24, "magnetic_order": "none"}, "notes_on_the_results": {"notes": ["As cut, the slab seems to have an electric field inside, from a polar cut or from charge that passes between its sides, and it wasn't relaxed. Another termination of this face needn't have one. Such a field tilts a slab's levels, and makes its energy depend on its thickness. So its figures are unreliable, and none is given as a value.", "The remaining notes are on the crystal's structure and ground state.", "At its size, the gap in r²SCAN is typically 20 to 40% too narrow, by our tests, and can be under half the real one."], "on_the_method": {"known_error": "None applies, since it gives no value."}}, "run_times": {"this_property": ["The learned potential PET-OMat, first guess at the structure, which DFT may not use (10 atoms): 10 s on 4 vCPUs (Intel Xeon).", "The learned potential PET-OMat, screening and relaxations of candidate slabs, 5 runs (at most 128 atoms): from 37 s (1 face) to 5.0 min (14 faces) on 16 vCPUs (AMD EPYC), summing to 9.4 min.", "r²SCAN relaxation in a fixed cell, 5 runs (cell with vacuum): from 2.5 min (60 atoms, 8 k-points, 4 steps) to 10 min (120 atoms, 6 k-points, 8 steps) on 16 vCPUs (Intel Xeon), summing to 27 min.", "r²SCAN relaxation in a fixed cell (60 atoms, 6 k-points, cell with vacuum, 4 steps): 3.9 min on 4 vCPUs (Intel Xeon 6975P-C).", "r²SCAN single point, 8 runs: from 51 s (10 atoms, 136 k-points) to 11 min (90 atoms, 7 k-points, cell with vacuum) on 4 vCPUs, summing to 33 min.", "r²SCAN single point, 22 runs: from 14 s (60 atoms, 3 k-points, cell with vacuum) to 14 min (100 atoms, 28 k-points, cell with vacuum) on 16 vCPUs, summing to 70 min.", "r²SCAN single point with band energies, 3 runs (cell with vacuum): from 5.2 min (90 atoms, 7 k-points, bands at 15 k-points) to 7.9 min (90 atoms, 8 k-points, bands at 17 k-points) on 16 vCPUs, summing to 19 min.", "r²SCAN single point with band energies (10 atoms, 100 k-points, bands at 1 k-point): 29 s on 4 vCPUs (AMD EPYC 7R43).", "HSE06 single point with band energies (10 atoms, 100 k-points, bands at 1 k-point): 25 s on 16 vCPUs (AMD EPYC).", "HSE06 single point, 3 runs (cell with vacuum): from 2.3 min (60 atoms, 3 k-points) to 5.4 min (60 atoms, 4 k-points) on 16 vCPUs, summing to 12 min.", "Together these used 39 vCPU-hours.", "These runs were for 8 cuts of its faces together."]}}